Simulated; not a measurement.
{"material": "amorphous SiO₂/largely crystalline HfO₂ with an oxide layer of 75% V and 25% Sc", "family": "dipole layers between amorphous silica and largely crystalline hafnia", "design": {"dopant": "V", "codopant": "Sc", "share": 25}, "added_cations_1e14_per_cm2": {"Sc": 1.81, "V": 5.44}, "method": "Learned potentials made this structure. NEP89 quenched the two films, and PET-MAD relaxed them, and then, with every mass set to 25 u, melted the middle of the stack at 5000 K, held it at 3200 K for 4.5 ps, cooled it to 1400 K in 9 ps and then to 100 K, and relaxed it. r²SCAN at 500 eV (PAW, Γ point, dipole correction) then relaxed it for up to 12 steps, towards 0.12 eV/Å. Atoms tagged 0 stayed where the potentials put them, and those tagged 2 moved as one body. The undoped stacks' and crystalline oxides' values were calculated beforehand in the DFT code, with the same PAW files. A threshold shift is the vacuum step of a blank, which is the same stack with a layer of HfO₂, less this stack's.", "check_against_measurements": "This method missed its check: for six elements, differences between mean shifts were 0.32 V off, where 0.25 was allowed and predicting no change gives 0.44. That supports a large change's direction, and not its size. The other quantities are unchecked. Measured with Sc alone, in other stacks: −0.05 V for a whole film of its oxide, with fixed charge taken out (Adachi et al., ECS Transactions 11(4), 157, 2007). No measured shift was compared for V.", "limits": "There is no silicon channel, gate metal or fixed charge, and the layer was put at the interface by hand. The potentials have no explicit long-range electrostatics. PET-MAD's energies favour large dipoles more than r²SCAN's do, so it probably exaggerates differences between layers. The slab's free faces can set its gap. The melt's height is fixed by an assumed volume for each oxide, which the added thickness mostly repeats.", "note": "This is one small glass. Its step scatters from glass to glass by 0.6 to 1.2 V, depending on the layer, so only the mean of many is a prediction. A state's shares are as the DFT code divides it among the atoms, and another division would give other shares.", "zero_of_the_shifts": "The blank only adds HfO₂ to HfO₂, which should shift nothing, yet its vacuum step lies 0.26 ± 0.05 V from that of the stack with no layer, for an unknown cause. So the zero of these shifts is unsure by about that much, and those from the blank were mostly more negative than the measured ones. This layer's mean shift is negative from the blank and positive from the stack with no layer, so the calculation doesn't show which way it moves a threshold.", "threshold_shift_of_all_cells_V": {"mean": -0.127, "standard_error": 0.072, "cells": 121, "mean_from_the_stack_with_no_layer": 0.141}, "left_out_of_the_mean_because": "the gap was under 0.2 eV", "r2SCAN": {"vacuum_step_hafnia_less_silica_eV": -3.752, "slab_gap_eV": 0.041, "highest_filled_state_shares": {"Si": 0.05, "O": 0.94, "Hf": 0.0, "Sc": 0.0, "V": 0.0}, "lowest_empty_state_shares": {"Si": 0.0, "O": 0.27, "Hf": 0.03, "Sc": 0.0, "V": 0.7}, "threshold_shift_V": 1.67, "largest_force_left_eV_per_angstrom": 0.101, "dopants": {"Sc": {"effective_coordination_number": 4.72, "oxygen_bond_angstrom": 2.054, "share_of_its_oxygens_on_Si": 0.18, "share_of_its_oxygens_on_Hf": 0.64}, "V": {"effective_coordination_number": 3.82, "oxygen_bond_angstrom": 1.712, "share_of_its_oxygens_on_Si": 0.24, "share_of_its_oxygens_on_Hf": 0.48}}, "Si_O_Si_bridges": 45, "oxygens_on_one_Si": 7, "O_O_bonds": 0}, "structure_from_the_learned_potentials": {"cell_angstrom": [10.5, 10.5, 30.0], "elements": "Si Si Si O O Si O Si O O O O O Si O Si O Si O O O Si O O Si O O O O O Si Si Si O Si Si O Si O O O O Si O Si O O O O O Si Si O O O Si Si O O O Si O O Si O O O O O O O O Hf O O O Hf O O O O O O O O O O O Hf Hf O O O O Hf O Hf Hf Hf Hf Hf O O O O Hf O Hf O Hf Hf O O O O Hf O O Hf O Hf Hf Hf O O Hf Hf O Hf Hf O O O O Hf O O O O O O O O O Sc O Sc O O O O O O V O O O V O V O O V V O O O V O O", "tags": "10000010011110101010001000001111110011000001101000111111111011110110100012221221221222211111122111212121121212221121112221122111221221211122122111111111111111111111111111", "positions_angstrom": [[3.963, 6.131, 12.141], [4.351, 6.326, 8.961], [2.448, 8.462, 8.112], [2.838, 4.144, 6.272], [7.627, 9.33, 5.414], [5.653, 1.527, 7.861], [5.221, 0.682, 9.155], [7.677, 0.293, 6.108], [6.146, 0.677, 6.542], [0.127, 4.377, 12.673], [7.229, 7.06, 13.871], [3.935, 6.233, 10.535], [3.796, 7.647, 12.784], [7.079, 5.138, 6.214], [7.37, 0.925, 13.88], [1.261, 4.443, 6.522], [1.455, 3.363, 10.324], [0.442, 7.311, 6.462], [4.132, 9.436, 10.896], [1.574, 8.473, 6.728], [0.241, 3.421, 5.72], [9.214, 2.897, 6.037], [8.039, 5.057, 12.252], [8.537, 1.519, 5.378], [8.112, 7.9, 6.044], [5.745, 7.101, 8.802], [7.882, 7.853, 7.665], [10.353, 6.924, 7.913], [9.515, 3.974, 10.28], [8.866, 10.377, 12.035], [10.328, 7.43, 9.479], [9.757, 10.398, 10.671], [6.913, 5.619, 13.258], [0.509, 6.048, 10.216], [7.291, 6.694, 8.654], [4.309, 4.074, 6.95], [5.12, 10.058, 13.169], [5.999, 0.201, 14.364], [3.362, 9.729, 8.46], [4.557, 2.524, 7.263], [8.149, 4.062, 5.653], [8.451, 0.153, 7.526], [8.473, 1.536, 8.395], [9.763, 8.895, 10.152], [3.888, 0.031, 9.738], [7.405, 5.312, 7.806], [1.389, 8.276, 9.33], [3.285, 7.091, 8.026], [7.002, 2.208, 8.464], [9.685, 7.836, 5.61], [3.906, 9.245, 12.471], [9.219, 4.018, 11.874], [8.492, 6.765, 9.761], [2.77, 5.111, 12.66], [8.726, 2.557, 12.38], [8.757, 1.103, 13.065], [1.737, 1.927, 11.006], [9.062, 1.051, 9.785], [2.005, 2.436, 12.571], [4.376, 4.826, 8.385], [1.654, 3.982, 13.058], [5.408, 5.544, 12.631], [3.026, 1.271, 10.314], [0.457, 4.517, 9.673], [0.984, 4.418, 8.141], [0.66, 0.704, 11.069], [2.515, 10.02, 12.912], [9.368, 2.627, 7.635], [0.625, 9.18, 14.527], [7.318, 6.586, 5.48], [1.026, 5.926, 5.884], [5.529, 4.662, 6.025], [1.35, 9.838, 20.587], [3.798, 6.362, 22.8], [6.285, 1.116, 24.559], [3.798, 9.862, 22.802], [6.406, 2.89, 20.559], [6.327, 6.362, 22.602], [1.08, 6.358, 22.623], [5.166, 4.673, 20.92], [6.284, 4.613, 24.556], [3.485, 1.108, 24.62], [5.228, 1.103, 21.002], [8.725, 8.11, 24.622], [1.039, 4.609, 24.579], [6.285, 8.118, 24.552], [9.054, 2.855, 22.808], [2.532, 6.703, 18.573], [6.691, 9.923, 20.47], [4.038, 8.179, 19.329], [5.249, 8.066, 20.942], [10.456, 4.654, 20.906], [8.698, 9.448, 14.882], [6.327, 9.869, 22.598], [2.336, 6.359, 24.203], [5.092, 6.38, 19.008], [1.258, 6.344, 20.488], [9.215, 4.792, 18.847], [10.172, 1.107, 23.102], [1.66, 0.37, 17.384], [7.578, 9.86, 24.187], [2.524, 8.051, 20.706], [1.081, 9.86, 22.622], [3.772, 1.139, 17.319], [4.844, 2.86, 19.137], [2.336, 2.858, 24.202], [2.078, 6.319, 15.76], [10.169, 4.607, 23.105], [7.74, 8.125, 20.779], [7.577, 6.36, 24.189], [2.336, 9.859, 24.203], [9.054, 9.858, 22.806], [10.464, 8.107, 20.947], [2.689, 9.839, 18.912], [6.329, 2.858, 22.6], [0.99, 2.769, 20.418], [0.124, 9.846, 19.001], [9.881, 2.876, 19.102], [7.577, 2.856, 24.188], [3.485, 8.109, 24.619], [4.916, 4.612, 23.083], [3.969, 4.687, 19.018], [6.605, 6.36, 20.454], [1.082, 2.853, 22.62], [3.8, 2.86, 22.804], [9.149, 8.133, 19.258], [3.873, 1.028, 19.449], [0.164, 4.631, 17.004], [4.915, 8.113, 23.081], [4.917, 1.112, 23.082], [5.17, 9.889, 19.141], [1.04, 8.111, 24.58], [8.723, 4.606, 24.62], [10.458, 6.439, 18.979], [10.17, 8.11, 23.105], [7.655, 4.426, 20.217], [7.651, 1.33, 20.325], [10.402, 1.049, 20.935], [1.041, 1.111, 24.58], [8.727, 1.106, 24.621], [2.39, 4.533, 20.192], [9.055, 6.359, 22.81], [3.484, 4.611, 24.618], [10.234, 1.06, 13.853], [7.281, 8.031, 15.54], [1.984, 0.736, 15.374], [9.243, 0.922, 19.096], [5.149, 1.494, 14.986], [6.137, 9.571, 15.487], [2.804, 4.198, 17.359], [1.693, 3.834, 14.714], [2.482, 1.107, 20.889], [5.272, 3.85, 16.715], [6.728, 4.755, 16.253], [3.906, 8.164, 17.015], [1.296, 8.798, 16.862], [9.12, 8.148, 16.96], [9.885, 9.343, 15.984], [8.018, 9.789, 18.915], [1.618, 4.651, 16.246], [1.747, 1.88, 18.663], [6.448, 6.361, 16.488], [2.412, 7.502, 16.985], [5.159, 2.005, 16.638], [6.504, 1.484, 17.307], [10.107, 0.38, 16.795], [7.95, 6.505, 18.913], [1.255, 0.144, 13.974], [6.982, 4.541, 14.558], [8.011, 4.258, 17.246]]}, "structure_after_r2SCAN": {"cell_angstrom": [10.5, 10.5, 30.0], "elements": "Si Si Si O O Si O Si O O O O O Si O Si O Si O O O Si O O Si O O O O O Si Si Si O Si Si O Si O O O O Si O Si O O O O O Si Si O O O Si Si O O O Si O O Si O O O O O O O O Hf O O O Hf O O O O O O O O O O O Hf Hf O O O O Hf O Hf Hf Hf Hf Hf O O O O Hf O Hf O Hf Hf O O O O Hf O O Hf O Hf Hf Hf O O Hf Hf O Hf Hf O O O O Hf O O O O O O O O O Sc O Sc O O O O O O V O O O V O V O O V V O O O V O O", "tags": "10000010011110101010001000001111110011000001101000111111111011110110100012221221221222211111122111212121121212221121112221122111221221211122122111111111111111111111111111", "positions_angstrom": [[3.982, 6.091, 12.139], [4.351, 6.326, 8.961], [2.448, 8.462, 8.112], [2.838, 4.144, 6.272], [7.627, 9.33, 5.414], [5.653, 1.527, 7.861], [5.233, 0.676, 9.162], [7.677, 0.293, 6.108], [6.146, 0.677, 6.542], [0.157, 4.347, 12.713], [7.25, 6.949, 13.95], [3.952, 6.205, 10.543], [3.828, 7.603, 12.786], [7.079, 5.138, 6.214], [7.425, 0.821, 13.931], [1.261, 4.443, 6.522], [1.458, 3.358, 10.342], [0.442, 7.311, 6.462], [4.139, 9.444, 10.911], [1.574, 8.473, 6.728], [0.241, 3.421, 5.72], [9.214, 2.897, 6.037], [8.066, 4.989, 12.303], [8.537, 1.519, 5.378], [8.112, 7.9, 6.044], [5.745, 7.101, 8.802], [7.882, 7.853, 7.665], [10.353, 6.924, 7.913], [9.533, 3.938, 10.314], [8.882, 10.334, 12.03], [10.348, 7.424, 9.473], [9.762, 10.388, 10.654], [6.917, 5.539, 13.276], [0.498, 6.036, 10.226], [7.291, 6.694, 8.654], [4.309, 4.074, 6.95], [5.147, 9.973, 13.21], [6.052, 0.089, 14.394], [3.362, 9.729, 8.46], [4.557, 2.524, 7.263], [8.149, 4.062, 5.653], [8.451, 0.153, 7.526], [8.473, 1.536, 8.395], [9.774, 8.884, 10.136], [3.898, 0.025, 9.733], [7.405, 5.312, 7.806], [1.407, 8.26, 9.345], [3.285, 7.091, 8.026], [7.002, 2.208, 8.464], [9.685, 7.836, 5.61], [3.93, 9.197, 12.475], [9.258, 3.968, 11.908], [8.479, 6.757, 9.777], [2.795, 5.082, 12.69], [8.79, 2.511, 12.465], [8.797, 1.031, 13.085], [1.743, 1.912, 11.006], [9.057, 1.051, 9.794], [2.037, 2.412, 12.57], [4.376, 4.826, 8.385], [1.687, 3.942, 13.062], [5.421, 5.494, 12.646], [3.029, 1.253, 10.318], [0.459, 4.507, 9.67], [0.984, 4.418, 8.141], [0.657, 0.698, 11.085], [2.533, 9.938, 12.986], [9.368, 2.627, 7.635], [0.668, 9.035, 14.643], [7.318, 6.586, 5.48], [1.026, 5.926, 5.884], [5.529, 4.662, 6.025], [1.327, 9.688, 20.672], [3.805, 6.201, 22.895], [6.292, 0.955, 24.654], [3.805, 9.701, 22.897], [6.395, 2.735, 20.649], [6.334, 6.202, 22.697], [1.087, 6.197, 22.718], [5.168, 4.512, 21.028], [6.291, 4.452, 24.651], [3.493, 0.947, 24.715], [5.217, 0.95, 21.099], [8.732, 7.949, 24.717], [1.047, 4.448, 24.674], [6.292, 7.958, 24.647], [9.061, 2.694, 22.903], [2.49, 6.548, 18.684], [6.674, 9.763, 20.557], [4.006, 8.024, 19.431], [5.243, 7.91, 21.037], [10.462, 4.498, 21.027], [8.721, 9.317, 14.954], [6.334, 9.708, 22.693], [2.344, 6.198, 24.298], [5.06, 6.219, 19.111], [1.225, 6.177, 20.568], [9.184, 4.634, 18.832], [10.179, 0.946, 23.198], [1.673, 0.235, 17.446], [7.585, 9.699, 24.282], [2.507, 7.895, 20.814], [1.088, 9.699, 22.717], [3.778, 0.998, 17.416], [4.835, 2.71, 19.234], [2.343, 2.697, 24.297], [2.07, 6.187, 15.854], [10.176, 4.446, 23.2], [7.726, 7.962, 20.861], [7.585, 6.199, 24.284], [2.344, 9.698, 24.298], [9.061, 9.697, 22.901], [10.448, 7.935, 21.041], [2.672, 9.701, 19.021], [6.336, 2.697, 22.695], [0.972, 2.616, 20.505], [0.082, 9.673, 19.113], [9.853, 2.737, 19.196], [7.584, 2.695, 24.284], [3.492, 7.948, 24.714], [4.923, 4.451, 23.178], [3.94, 4.524, 19.084], [6.591, 6.192, 20.53], [1.089, 2.692, 22.715], [3.807, 2.7, 22.899], [9.134, 7.974, 19.334], [3.86, 0.877, 19.542], [0.178, 4.472, 17.061], [4.922, 7.952, 23.176], [4.924, 0.951, 23.178], [5.148, 9.732, 19.245], [1.048, 7.95, 24.675], [8.731, 4.445, 24.715], [10.43, 6.269, 19.058], [10.177, 7.949, 23.2], [7.634, 4.257, 20.248], [7.634, 1.174, 20.407], [10.387, 0.894, 21.028], [1.048, 0.95, 24.675], [8.734, 0.945, 24.716], [2.378, 4.361, 20.267], [9.062, 6.198, 22.905], [3.491, 4.45, 24.713], [10.257, 0.91, 13.908], [7.297, 7.91, 15.612], [2.001, 0.631, 15.462], [9.223, 0.767, 19.164], [5.197, 1.364, 15.068], [6.182, 9.469, 15.528], [2.822, 4.045, 17.415], [1.721, 3.76, 14.731], [2.473, 0.957, 20.99], [5.291, 3.682, 16.784], [6.694, 4.629, 16.263], [3.892, 8.011, 17.143], [1.277, 8.667, 17.0], [9.118, 8.008, 17.04], [9.9, 9.213, 16.06], [7.99, 9.634, 19.007], [1.633, 4.508, 16.288], [1.726, 1.722, 18.761], [6.408, 6.226, 16.531], [2.388, 7.357, 17.094], [5.173, 1.845, 16.717], [6.511, 1.331, 17.416], [10.111, 0.252, 16.893], [7.919, 6.351, 18.981], [1.272, 0.007, 14.061], [6.93, 4.434, 14.571], [8.008, 4.138, 17.239]]}, "run_times": ["melt and quench of 2 cells with the learned potential PET-MAD, 64 runs (170 atoms): 3,135 to 6,532 s each on 4 vCPUs (AMD EPYC).", "r²SCAN relaxation, 127 runs (170 atoms): 95 to 1,466 s each on 16 vCPUs (AMD EPYC, Intel Xeon).", "HSE06 single point, 4 runs (170 atoms): 606 to 835 s each on 16 vCPUs (AMD EPYC)."]}